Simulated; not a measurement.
{"material": "amorphous Sb₂₆As₂₃Ge₂₁Te₃₀", "family": "selector and phase-change alloys", "design": {"base": "Sb", "second": "Te", "second_percent": 30, "third": "Ge", "third_percent": 21, "fourth": "As", "fourth_percent": 23}, "nominal_atomic_percent": {"As": 23.0, "Ge": 21.0, "Sb": 26.0, "Te": 30.0}, "method": "One cell of this glass, which learned potentials quenched from the melt and DFT then relaxed. One cell's values scatter about the glass's. The melts were cooled under a load, which was chosen to bring six trial glasses near their measured densities. So fast a quench leaves more disorder than a real glass has, and the composition may really crystallise or unmix. VASP then calculated the cells in r²SCAN+rVV10 at one k-point, without spin. A cell counts as relaxed if no force is over 0.15 eV/Å. A learned potential proposes how the ions follow a strain or a field, and directions in which it slides are pinned. That can leave one cell's modulus a fifth too high. The moduli are Voigt's averages, an upper bound. Neighbours are counted within 0.4 Å of the sum of their covalent radii but not across four-membered rings, and their means are over the atoms. The mean bond length averages each kind of bond's median. The formation energy is from the elements' crystals and molecules, whose runs had their own cutoff and k-meshes, with no correction. The electrons' responses are plain r²SCAN's. The spectrum is of independent electrons on a finer mesh, with the empty bands raised by HSE06's shift. Tauc's line is fitted where α is 100,000 to 400,000 per cm. The index is at 1550 nm, from that spectrum alone. The index leaves out the defects' absorption, below the Tauc gap or under 0.25 eV in r²SCAN. A nearly gapless cell's index can be a fifth from the others'.", "check_against_measurements": {"summary": "Against measurements on chalcogenide films and glasses, this method's mean error, and its root-mean-square error in a change, were: density 3% low and 4% (32 cases, and 1 with no value); Young's modulus 14% low and 20% (32 cases); index 7% high and 11% (18 cases); dielectric constant κ 4% high and 24% (8 cases, and 2 with no value); Tauc gap 22% low and 29% (27 cases). Over amorphous materials of all sorts, they were 1% high and 2% for 50 bond lengths, and 1% high and 13% for 53 coordination numbers. Between like materials the Tauc gap did no better than predicting no change. There were too few cases to judge dielectric constant κ. No formation energy or thermal conductivity was compared.", "properties": {"density": {"bar": "met", "least_change_taken_as_resolved": "10%"}, "Young's modulus": {"bar": "missed, with an error in a change of 20%, against a bar of 13% and 44% for predicting no change", "least_change_taken_as_resolved": "22%"}, "refractive index": {"bar": "missed, with an error in a change of 11%, against a bar of 3.5% and 22% for predicting no change", "least_change_taken_as_resolved": "13%"}, "mean bond length": {"bar": "missed, with an error in a change of 2.7% among films, against a bar of 2% and 22% for predicting no change", "least_change_taken_as_resolved": "4%"}, "mean coordination number": {"bar": "missed, with an error in a change of 13% (15% among films), against a bar of 10% and 69% for predicting no change", "least_change_taken_as_resolved": "17%"}}, "failed": {"Tauc gap, between like materials": "an error in a change of 29%, against a bar of 9% and 24% for predicting no change"}}, "atoms_in_the_cell": {"As": 23, "Ge": 21, "Sb": 25, "Te": 30}, "density_g_per_cm3": 5.734, "youngs_modulus_gpa": 34.746, "mean_coordination": 3.071, "mean_bond_length_angstrom": 2.717, "formation_energy_ev_per_atom": 0.076, "bulk_modulus_gpa": 24.341, "shear_modulus_gpa": 13.765, "failures": [], "structure_from_the_learned_potential": {"cubic_cell_side_angstrom": 14.242, "positions_angstrom": {"As": [[9.879, 0.739, 8.888], [1.001, 9.883, 2.033], [0.281, 10.422, 8.43], [2.968, 6.573, 11.248], [0.931, 9.831, 12.522], [9.521, 5.887, 11.829], [1.09, 13.965, 10.387], [11.277, 2.424, 5.483], [5.903, 0.173, 13.795], [4.969, 1.061, 9.748], [8.4, 9.733, 5.079], [1.973, 5.237, 9.451], [7.725, 6.552, 6.896], [9.73, 10.47, 3.117], [1.264, 1.38, 8.585], [5.716, 8.045, 6.999], [1.675, 6.673, 7.448], [3.555, 12.302, 7.58], [6.201, 6.996, 3.308], [8.396, 7.17, 4.599], [1.462, 13.459, 3.818], [2.223, 9.004, 7.92], [3.021, 10.72, 11.419]], "Ge": [[11.204, 7.0, 13.308], [5.617, 8.046, 9.447], [7.905, 13.939, 0.952], [10.218, 0.07, 13.971], [3.182, 3.927, 0.217], [3.344, 8.693, 10.096], [3.574, 7.3, 5.809], [3.401, 0.467, 7.89], [6.996, 4.341, 6.01], [1.988, 11.876, 9.46], [13.716, 9.469, 10.527], [6.735, 12.655, 12.274], [0.22, 12.236, 2.008], [14.025, 1.715, 14.055], [10.822, 3.694, 11.914], [6.601, 2.256, 7.504], [10.028, 0.426, 4.599], [7.061, 10.161, 12.445], [13.612, 5.465, 6.669], [11.868, 1.529, 7.647], [7.172, 5.068, 1.962]], "Sb": [[0.932, 7.1, 12.901], [7.236, 6.233, 13.638], [12.983, 9.139, 0.705], [13.86, 14.065, 7.105], [10.071, 10.729, 6.982], [11.931, 11.885, 0.959], [4.079, 11.187, 1.414], [1.947, 11.436, 5.48], [11.619, 8.438, 3.235], [10.457, 7.313, 9.674], [5.717, 13.519, 4.342], [7.552, 1.215, 3.144], [3.632, 13.887, 2.272], [6.008, 10.721, 5.938], [3.194, 0.618, 11.79], [13.244, 12.391, 12.585], [13.752, 1.582, 4.712], [6.406, 5.501, 9.917], [8.18, 8.942, 1.583], [1.524, 5.136, 3.513], [11.433, 3.66, 1.919], [3.947, 9.823, 4.054], [10.426, 5.054, 7.847], [7.077, 1.947, 12.055], [5.428, 4.381, 12.421]], "Te": [[1.397, 13.519, 0.008], [1.669, 2.99, 12.206], [4.799, 5.151, 4.69], [13.245, 6.898, 10.224], [12.308, 0.779, 11.989], [12.969, 5.502, 3.642], [7.618, 9.61, 9.922], [6.834, 11.659, 1.968], [1.627, 2.718, 2.138], [12.809, 4.537, 13.834], [1.273, 3.621, 6.066], [5.681, 12.746, 9.876], [12.117, 0.871, 2.061], [8.315, 0.162, 6.81], [12.764, 3.668, 8.924], [2.725, 6.607, 0.838], [9.482, 9.779, 13.454], [8.858, 3.121, 9.433], [11.524, 12.457, 5.211], [9.98, 6.575, 1.46], [11.631, 8.452, 6.705], [5.285, 8.496, 13.411], [5.579, 2.937, 1.76], [4.454, 1.532, 5.742], [11.505, 10.779, 10.783], [9.149, 2.72, 13.912], [9.137, 13.312, 11.655], [4.295, 4.213, 8.556], [14.165, 9.36, 4.392], [8.778, 4.242, 4.036]]}}, "structure_relaxed_by_dft": {"cubic_cell_side_angstrom": 14.311, "positions_angstrom": {"As": [[10.124, 0.837, 9.07], [0.671, 10.532, 2.597], [0.205, 10.336, 8.532], [3.182, 6.612, 11.415], [0.954, 9.824, 12.596], [9.647, 5.948, 11.922], [1.04, 14.018, 10.395], [11.279, 2.461, 5.459], [6.008, 0.34, 13.92], [4.996, 0.928, 9.822], [8.474, 9.845, 5.151], [2.051, 5.197, 9.748], [7.72, 6.454, 6.726], [9.71, 10.638, 3.165], [1.35, 1.352, 8.585], [5.837, 8.049, 6.883], [1.851, 6.558, 7.659], [3.526, 12.199, 7.712], [6.0, 6.782, 3.22], [8.237, 6.927, 4.374], [1.732, 13.933, 3.989], [2.172, 8.963, 7.967], [3.02, 10.708, 11.473]], "Ge": [[11.107, 7.438, 13.356], [5.652, 8.02, 9.342], [8.073, 13.855, 0.924], [10.349, 0.047, 13.903], [3.3, 4.184, 0.227], [3.385, 8.699, 10.116], [3.634, 7.213, 5.832], [3.459, 0.312, 7.92], [6.939, 4.184, 6.047], [1.881, 11.86, 9.542], [13.756, 9.411, 10.643], [6.715, 12.699, 12.369], [14.268, 12.92, 2.265], [14.2, 1.851, 14.047], [10.936, 3.698, 12.045], [6.615, 2.112, 7.625], [10.056, 0.372, 4.913], [7.052, 10.164, 12.42], [13.921, 5.477, 6.722], [11.991, 1.594, 7.625], [7.052, 4.96, 1.748]], "Sb": [[1.104, 7.132, 13.055], [7.253, 6.281, 13.615], [13.197, 9.391, 0.923], [13.968, 14.136, 7.156], [10.171, 11.021, 6.951], [11.942, 12.035, 0.787], [3.312, 10.823, 1.668], [1.893, 11.764, 5.546], [11.552, 8.558, 3.245], [10.445, 7.272, 9.721], [5.861, 13.374, 4.012], [7.903, 0.961, 3.266], [3.555, 13.715, 2.025], [6.228, 11.204, 5.866], [3.246, 0.263, 11.817], [13.338, 12.456, 12.552], [13.874, 1.578, 4.774], [6.404, 5.472, 9.89], [8.084, 9.157, 1.656], [1.545, 5.348, 3.366], [11.587, 3.815, 1.871], [3.949, 10.017, 4.389], [10.509, 5.027, 7.826], [7.211, 1.986, 12.102], [5.493, 4.346, 12.374]], "Te": [[1.327, 13.582, 0.074], [2.053, 2.783, 12.356], [4.741, 4.974, 4.707], [13.234, 6.866, 10.323], [12.379, 0.798, 11.952], [13.073, 5.624, 3.555], [7.702, 9.555, 9.886], [6.507, 11.646, 1.403], [1.618, 2.899, 1.965], [12.967, 4.514, 13.834], [1.353, 3.531, 5.953], [5.864, 12.743, 9.832], [12.326, 0.938, 2.001], [8.497, 0.042, 7.094], [12.911, 3.775, 8.846], [2.525, 7.179, 1.21], [9.449, 9.819, 13.562], [8.955, 3.208, 9.462], [11.705, 12.539, 5.056], [9.993, 6.63, 1.34], [11.697, 8.64, 6.915], [5.302, 8.5, 13.414], [5.395, 2.877, 1.578], [4.69, 1.223, 5.762], [11.577, 10.816, 10.874], [9.225, 2.797, 13.98], [9.162, 13.284, 11.69], [4.264, 4.122, 8.638], [13.808, 9.397, 4.962], [8.66, 4.211, 3.965]]}}, "run_times": ["melt and quench on a learned NEP in LAMMPS, and an anneal on PET-MAD-S 1.6, 6 runs (99 to 101 atoms): 951 to 1,041 s each on 4 vCPUs (AMD EPYC).", "r²SCAN+rVV10 relaxation in VASP, 6 runs (99 to 101 atoms): 469 to 1,543 s each on 16 vCPUs (AMD EPYC, Intel Xeon).", "r²SCAN response to a field in VASP, 2 runs (99 to 101 atoms): 1,537 to 1,636 s each on 16 vCPUs (Intel Xeon).", "r²SCAN+rVV10 force constants in VASP, 2 runs (99 to 101 atoms): 562 to 597 s each on 16 vCPUs (Intel Xeon).", "r²SCAN+rVV10 elastic constants in VASP, 6 runs (99 to 101 atoms): 665 to 1,452 s each on 16 vCPUs (AMD EPYC, Intel Xeon).", "HSE06 levels in VASP, 4 runs (99 to 101 atoms): 156 to 313 s each on 16 vCPUs (AMD EPYC, Intel Xeon).", "r²SCAN optical spectrum in VASP, 4 runs (99 to 101 atoms): 529 to 880 s each on 16 vCPUs (AMD EPYC).", "r²SCAN response to a field in VASP, with no result, 2 runs: 56 to 6,098 s each on 16 vCPUs (AMD EPYC)."]}